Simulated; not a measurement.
{"formula": "Na2Mg(CO3)2", "space_group": "R-3", "property": "Bader charges", "method": {"name": "r²SCAN, with Bader's analysis of the density", "program": "our DFT code", "known_error": "In our tests on over 100 crystals, our DFT code's and VASP's mean charges of an element differed by 0.01 e in the median, and by about 0.3 e at most, in perchlorates, where our DFT code's match a calculation with all the electrons."}, "notes": ["A Bader charge is not an oxidation state: in a salt it's usually smaller, and in an alloy it also counts how the atoms share the space.", "Our own script averages the atoms' charges, and gives any maximum of the density on a bond between two like atoms of a non-metal or metalloid to those atoms.", "The remaining notes are on the crystal's structure and ground state.", "The gap in r²SCAN is typically 20 to 30% too narrow, by our tests."], "structure": {"cell": {"a": 4.929, "c": 16.25}, "sites": [["Na", "6c", 0, 0, 0.1979], ["Mg", "3a", 0, 0, 0], ["C", "6c", 0, 0, 0.4097], ["O", "18f", 0.0432, 0.451, 0.2556]], "relaxed_in": "r²SCAN", "starting_structure": "a measured one from the Crystallography Open Database"}, "values": {"mean_charges_e": {"Na": 0.89, "Mg": 1.78, "C": 2.38, "O": -1.39}, "mean_basin_volumes_Å3": {"Na": 8.2, "Mg": 4.6, "C": 3.0, "O": 14.5}}, "ground_state": {"method": "r²SCAN", "program": "our DFT code", "energy_above_hull_meV_per_atom": 0, "magnetic_order": "none"}, "run_times": {"this_property": ["Our DFT code, r²SCAN single point with Bader charges (11 atoms, 432 k-points): 14 s on 4 vCPUs (AMD EPYC)."]}}